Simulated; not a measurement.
{"formula": "KSc2InS4", "space_group": "P-6m2", "property": "band gap", "method": {"name": "HSE06, without phonons or spin–orbit coupling, but for the values that name the coupling", "program": "dft", "known_error": "In our tests on 150 semiconductors to which it gave 1 to 4 eV, HSE06 missed the measured gap by 0.3 eV on average, and was up to about 1 eV too narrow in ionic ones."}, "values": {"band_gap_eV": 1.84, "gap_type": "indirect", "valence_top_at": "A", "conduction_bottom_at": "M", "least_direct_gap_eV": 2.77, "least_direct_gap_at": "L", "band_gap_with_spin_orbit_eV": 1.83}, "structure": {"cell": {"a": 3.782, "c": 14.712}, "sites": [["K", "1a", 0, 0, 0], ["Sc", "2h", "1/3", "2/3", 0.2485], ["In", "1f", "2/3", "1/3", 0.5], ["S", "2g", 0, 0, 0.3454], ["S", "2i", "2/3", "1/3", 0.1524]], "relaxed_in": "r²SCAN", "starting_structure": "a calculated one from the Open Quantum Materials Database"}, "ground_state": {"method": "r²SCAN", "program": "dft", "energy_above_hull_meV_per_atom": 35, "band_gap_eV": 1.4, "magnetic_order": "none"}, "notes_on_the_results": {"notes": ["The gap with spin–orbit coupling is HSE06's, less the 0.01 eV that the coupling takes from the gap in r²SCAN on this structure."]}, "run_times": {"this_property": ["HSE06 single point with band energies (8 atoms, 98 k-points, bands at 7 k-points): 50 s on 16 vCPUs (Intel Xeon).", "r²SCAN+SOC single point with band energies (8 atoms, 72 k-points, with a search for the band edges over many further k-points): 16 s on 16 vCPUs (Intel Xeon).", "Together these used 18 vCPU-minutes.", "Of these, the runs added for a study of the band edges with spin–orbit coupling (methods run: r²SCAN+SOC) used 4.3 vCPU-minutes.", "A calculation may also rest on runs that weren't added for it."]}}